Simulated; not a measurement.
{"formula": "CuMnV4O12", "space_group": "C2", "property": "effective masses", "method": {"name": "r²SCAN+U without spin–orbit coupling or phonons, as the bare bands' conductivity masses, averaged over each edge's carriers at 300 K", "program": "The DFT code and BoltzTraP2 26.3.1"}, "notes": ["A carrier's mass is the harmonic mean over directions.", "The distance to the next band is the least at one k-point, among the states within 0.1 eV of the edge.", "A density-of-states mass is that of one band with both spins which would hold as many carriers.", "The moments are held in their order, which a real crystal may have lost at 300 K. Another order, even of nearly the same energy, can halve or double a heavy mass.", "These masses can depend strongly on the U, and with the same U two codes differed by a quarter in one of our tests. Real carriers in such a crystal may hop as small polarons, which are left out.", "Coordinates of k are in the reciprocal axes of the conventional cell.", "The remaining notes are on the crystal's structure and ground state.", "r²SCAN binds monovalent Cu in oxides too weakly against divalent Cu and the metal, by about 0.1 eV for each Cu atom in our test against measurement. So it makes Cu₂O unstable against CuO and Cu, though the real one is stable.", "r²SCAN+U can choose the wrong magnetic order, or give one to a crystal that really has none."], "caution": "Some of these results are doubtful; see the notes after them.", "values": {"electron_mass_mₑ": 4.8, "electron_masses_by_direction_mₑ": {"along b": 2.7, "at 2° from the normal to the bc plane": 7.0, "at 2° from c": 9.9}, "electron_density_of_states_mass_mₑ": 2.8, "effective_density_of_conduction_states_at_300_K_per_cm3": 1.2e+20, "conduction_bottom_at": "zone-boundary point k = (1, 0, 0)", "distance_to_the_next_conduction_band_of_its_spin_eV": 1.18, "distance_to_the_conduction_bottom_of_the_other_spin_eV": 1.4, "hole_mass_mₑ": 18, "hole_masses_by_direction_mₑ": {"at 17° from c": 11, "along b": 22, "at 17° from the normal to the bc plane": 31}, "hole_density_of_states_mass_mₑ": 12, "effective_density_of_valence_states_at_300_K_per_cm3": 1e+21, "valence_top_at": "near k = (0, 0.39, 0.5)", "distance_to_the_next_valence_band_of_its_spin_eV": 0.44, "distance_to_the_valence_top_of_the_other_spin_eV": 1.36}, "structure": {"cell": {"a": 9.857, "b": 8.876, "c": 5.859, "beta": 109.14}, "sites": [["Cu", "2a", 0, 0.0024, 0], ["Mn", "2b", 0, 0.1705, 0.5], ["V", "4c", 0.1993, 0.4996, 0.4862], ["V", "4c", 0.2018, 0.6797, 0.9875], ["O", "4c", 0.1159, 0.1645, 0.9075], ["O", "4c", 0.1223, 0.0047, 0.4105], ["O", "4c", 0.1385, 0.581, 0.1923], ["O", "4c", 0.1376, 0.5987, 0.698], ["O", "4c", 0.1474, 0.3224, 0.4704], ["O", "4c", 0.1449, 0.8562, 0.9776]], "relaxed_in": "r²SCAN+U (U = 1.7 eV on Mn and 1 eV on V)", "starting_structure": "a calculated one from the Alexandria database"}, "ground_state": {"method": "r²SCAN+U", "program": "dft", "energy_above_hull_meV_per_atom": 14, "magnetic_order": "ferrimagnetic"}, "notes_on_the_results": {"notes": ["HSE06 puts the conduction bottom near k = (0.54, 0, 0.19), so the electrons' masses may differ from these.", "HSE06 puts the valence top near k = (0, 0.33, 0.5), so the holes' masses may differ from these.", "The gap of these bands, 0.24 eV, is well under HSE06's, 1.80, but HSE06 can overstate the gaps of such compounds, so either may be the nearer.", "The real crystal may be a metal, without these band edges.", "The remaining notes are on the crystal's structure and ground state.", "The crystal has moments on Cu, which has no U, and in our tests on such compounds so narrow a gap in r²SCAN+U was typically a seventh of HSE06's."], "on_the_method": {"known_error": "We have no test on magnets or on bands as narrow as its electrons' and holes', whose masses depend strongly on the functional and the U, and whose real carriers often hop as small polarons."}}, "run_times": {"this_property": ["r²SCAN+U single point with band energies, 6 runs (18 atoms, 168 k-points, spin-polarised): from 25 s (bands at 5 k-points) to 1.8 min (bands at 320 k-points) on 16 vCPUs (AMD EPYC), summing to 6.0 min.", "BoltzTraP2, band interpolation and Boltzmann transport (18 atoms, 2 bands, 292 irreducible k-points): 5 s on 4 vCPUs (AMD EPYC).", "Together these used 97 vCPU-minutes."]}}